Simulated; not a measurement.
{"formula": "RbLiSiH6", "space_group": "P312", "property": "electric field gradients and quadrupole couplings", "method": {"name": "r²SCAN", "program": "dft", "known_error": "In our tests on 74 crystals, 83 quadrupole couplings of various elements lay typically 10% from the measured ones, and within 25% four times in five, though small ones can be far off."}, "notes": ["The gradients are for atoms at rest. Vzz is the tensor's principal value of largest size. A coupling is the size of eQVzz/h, for the isotope's tabulated quadrupole moment Q (Stone, IAEA, INDC(NDS)-0833, 2021).", "Our tests had no ²H.", "The remaining notes are on the crystal's structure and ground state.", "The gap in r²SCAN is typically 20 to 30% too narrow, by our tests."], "structure": {"cell": {"a": 4.748, "c": 5.828}, "sites": [["Rb", "1a", 0, 0, 0], ["Li", "1d", "1/3", "2/3", 0.5], ["Si", "1f", "2/3", "1/3", 0.5], ["H", "6l", 0.4, 0.0507, 0.6583]], "relaxed_in": "r²SCAN", "starting_structure": "a calculated one from the Alexandria database"}, "values": {"sites": {"Rb": {"Vzz_1e21_V_per_m2": -6.67, "asymmetry": 0.0, "isotope": "87Rb", "quadrupole_coupling_size_MHz": 21.5, "highest_NQR_line_MHz": 10.8}, "Li": {"Vzz_1e21_V_per_m2": 0.043, "asymmetry": 0.0, "Vzz_axis": "along c", "isotope": "7Li", "quadrupole_coupling_size_MHz": 0.042, "highest_NQR_line_MHz": 0.021}, "Si": {"Vzz_1e21_V_per_m2": 0.086, "asymmetry": 0.0}, "H": {"Vzz_1e21_V_per_m2": 0.91, "asymmetry": 0.33, "isotope": "2H", "quadrupole_coupling_size_MHz": 0.063, "highest_NQR_line_MHz": 0.052}}}, "ground_state": {"method": "r²SCAN", "program": "dft", "energy_above_hull_meV_per_atom": 43, "magnetic_order": "none"}, "run_times": {"this_property": ["r²SCAN single point with electric field gradients (9 atoms, 448 k-points): 12 s on 4 vCPUs (Intel Xeon)."]}}